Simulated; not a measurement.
{"material": "amorphous Al₃₇Si₃₃B₃₀ oxynitride with 24% N", "nominal_atomic_percent": {"Al": 14.88, "B": 12.06, "N": 14.35, "O": 45.44, "Si": 13.27}, "how_its_cells_were_made": "The learned potential PET-MAD-S 1.6 cooled 6 melts of about 99 atoms (starting temperature 3900 to 4300 K) at 110 to 120 K/ps, with its pressure corrected to DFT's, to 45% of their starting temperature, and then to 300 K in a few ps. VASP, in r²SCAN+rVV10 without spin, then relaxed each glass's atoms and volume at 0 K. Springs kept the hot anions from pairing. So fast a quench leaves more disorder than a real glass has, and the composition may really crystallise or unmix.", "caution": "Some of these results are doubtful; see the notes after them.", "cells": 6, "density": {"method": "The volume that VASP's r²SCAN+rVV10 gave after the learned potential's quench.", "known_error": "It was 4% from the measured density (root mean square) in 45 oxide glasses and dense films.", "g_per_cm3": 2.6}, "thermal_conductivity": {"method": "Calculated by the harmonic theory of Allen and Feldman, in r²SCAN+rVV10 without spin, by our plane-wave PAW DFT code. That relaxed each cell's atoms again at its volume, to 0.003 eV/Å, and found its force constants by perturbation theory, at 500 eV and Γ. They were interpolated to 4×4×4 wavevectors, with the long-ranged forces of the Born charges. A mode's diffusivity sums its couplings to the others by the heat flux, and we gave that sum's delta function a Gaussian's standard deviation of 1.7 to 1.8 meV, which is four spacings of the lower half of the modes. The modes have Bose–Einstein statistics, and the structure is frozen at every temperature. Anharmonicity, the long free paths of sound waves, any electrons' heat and a film's interfaces are left out.", "known_error": "It usually reads low, and it failed its check on films. For about 55 bulk oxide glasses at room temperature, it gave a median 0.8 of the measured value, and 0.65 to 1.1 for eight in ten. About a quarter of those were measured as diffusivities, which we multiplied by our own heat capacities. For 19 oxide and nitride films the median was 0.8 too, but that range was 0.5 to 1.6, and it predicted the changes between one laboratory's films no better than assuming none. In–Zn and In–Ga–Zn oxides read 0.45 to 0.75, and no oxide of Hf or Zr could be checked. Other temperatures are nearly unchecked, and the cold values can be much lower still, as Si₃N₄'s was at 100 K.", "numerical_tests": "In tests on three to fourteen oxide cells each, other k-points, a higher cutoff or HSE06 moved the value at 300 K by under 2%. Twice the atoms moved Al₂O₃'s by 2%, and SiO₂'s by −1 ± 8%. VASP's force constants, with our own sum, agreed within 3% in two cells.", "at_300_k_w_per_m_k": 1.0, "its_standard_error_over_the_cells": 0.04, "by_cell_at_300_k_w_per_m_k": {"1": 0.996, "2": 1.07, "3": 0.9, "4": 0.871, "5": 1.07, "6": 1.09}, "thermal_diffusivity_at_300_k_mm2_per_s": 0.491, "by_temperature_w_per_m_k": {"100 K": 0.425, "150 K": 0.637, "200 K": 0.795, "250 K": 0.912, "300 K": 1.0, "400 K": 1.12, "500 K": 1.19, "600 K": 1.24}}, "minimum_thermal_conductivity": {"method": "Cahill and Pohl's formula, for comparison, with the speeds of sound from Voigt's averages of VASP's r²SCAN+rVV10 elastic constants. For those a learned potential proposed how the ions follow a strain.", "known_error": "For about 75 oxides and nitrides, the value at 300 K was a median 1.0 times the measured one, and 0.7 to 1.6 for eight in ten. Such cells' Young's moduli average about a fifth under the measured ones, so the speeds are probably a tenth low.", "longitudinal_and_transverse_speeds_km_per_s": [7.3, 4.18], "at_300_k_w_per_m_k": 1.3, "at_high_temperature_w_per_m_k": 1.7}, "thermodynamics": {"method": "Our harmonic sums over the same r²SCAN+rVV10 modes of our DFT code, at constant volume.", "known_error": "They weren't checked against measurements. They leave out anharmonicity, expansion, the glass transition and the configurational entropy.", "heat_capacity_j_per_g_k": {"100 K": 0.24, "150 K": 0.404, "200 K": 0.55, "250 K": 0.675, "300 K": 0.781, "400 K": 0.94, "500 K": 1.05, "600 K": 1.12}, "vibrational_entropy_at_300_k_j_per_k_and_mole_of_atoms": 12.2, "zero_point_energy_mev_per_atom": 109.0}, "vibrations": {"method": "Our sums over the same harmonic r²SCAN+rVV10 modes and Allen–Feldman diffusivities of our DFT code, with the cells pooled. A participation ratio is 1 where all atoms share a mode's energy equally.", "known_error": "They weren't checked against measurements. In four cells of various glasses, VASP's wavenumbers agreed within about 5 cm⁻¹ (root mean square). So small a cell describes the lowest band poorly, and overstates a localised mode's participation ratio.", "columns": ["per cent of the modes", "their mean diffusivity in mm²/s", "per cent of the conductivity at 300 K", "their mean participation ratio at Γ", "per cent of the infrared intensity at Γ, by the Born charges of every cell"], "by_wavenumber_per_cm": {"0 to 100": [3.1, 1.054, 11.4, 0.37, 0.1], "100 to 200": [10.5, 0.675, 24.0, 0.45, 0.8], "200 to 300": [12.4, 0.586, 22.9, 0.44, 1.9], "300 to 400": [11.8, 0.497, 16.6, 0.44, 4.0], "400 to 500": [10.1, 0.4, 9.9, 0.44, 6.8], "500 to 600": [8.7, 0.326, 5.8, 0.38, 6.9], "600 to 700": [9.2, 0.267, 4.1, 0.32, 8.1], "700 to 800": [7.9, 0.246, 2.6, 0.3, 9.8], "800 to 900": [5.7, 0.183, 1.1, 0.22, 9.5], "900 to 1000": [4.7, 0.134, 0.5, 0.13, 8.8], "1000 to 1100": [5.9, 0.171, 0.6, 0.15, 12.5], "1100 to 1200": [3.5, 0.15, 0.2, 0.11, 7.4], "1200 to 1300": [2.3, 0.136, 0.1, 0.09, 7.9], "1300 to 1400": [1.6, 0.129, 0.0, 0.06, 5.3], "1400 to 1500": [1.7, 0.147, 0.0, 0.06, 7.2], "1500 to 1600": [0.6, 0.056, 0.0, 0.03, 1.8], "1800 to 1900": [0.1, 0.018, 0.0, 0.02, 0.3], "1900 to 2000": [0.2, 0.022, 0.0, 0.02, 1.0]}}, "dielectric_response": {"method": "Perturbation theory in r²SCAN+rVV10 by our DFT code, on a shifted 2×2×2 mesh, with the ions' part from the harmonic modes at Γ. One soft mode can dominate that part in a cell, so these are medians over every cell.", "known_error": "These weren't themselves checked against measurements. In 356 oxide cells both constants were a median 2% above those of a method in VASP, whose static constant erred by about 25% against measured oxides. That one was 1.6 to 1.8 times too high for five of nine films with much La or Zr, and only 0.4 to 0.6 of the four highest measured constants, those of Nb₂O₅, SrTa₂O₆, LaLuO₃ and a bismuth borate.", "electronic_dielectric_constant": 2.77, "static_dielectric_constant": 6.2, "mean_born_charges_e": {"Al": 2.8, "B": 2.08, "N": -2.04, "O": -1.76, "Si": 3.19}}, "notes_on_the_results": {"caution": ["In these cells, as last relaxed in r²SCAN+rVV10 by our DFT code, boron has only two neighbours within 2 Å at 4 of 71 sites. The learned potential's fast quench often leaves such atoms, which a real glass needn't have. In r²SCAN+rVV10, cells with them typically have a harmonic mode at 1,800 to 2,100 cm⁻¹, which cells without them lack."]}, "run_times": ["r²SCAN+rVV10 relaxation, perturbation theory with a field and Allen–Feldman sums in our DFT code, 6 runs (97 to 102 atoms): 341 to 417 s each on 16 vCPUs (AMD EPYC)."]}